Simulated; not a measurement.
{"material": "amorphous SiO₂/largely crystalline HfO₂ with an oxide layer of 50% Ra and 50% Th", "family": "dipole layers between amorphous silica and largely crystalline hafnia", "design": {"dopant": "Ra", "codopant": "Th", "share": 50}, "added_cations_1e14_per_cm2": {"Ra": 3.63, "Th": 3.63}, "method": "Learned potentials made this structure. NEP89 quenched the two films, and PET-MAD relaxed them, and then, with every mass set to 25 u, melted the middle of the stack at 5000 K, held it at 3200 K for 4.5 ps, cooled it to 1400 K in 9 ps and then to 100 K, and relaxed it. r²SCAN at 500 eV (PAW, Γ point, dipole correction) then relaxed it for up to 12 steps, towards 0.12 eV/Å. Atoms tagged 0 stayed where the potentials put them, and those tagged 2 moved as one body. The undoped stacks' and crystalline oxides' values were calculated beforehand in the DFT code, with the same PAW files. A threshold shift is the vacuum step of a blank, which is the same stack with a layer of HfO₂, less this stack's.", "check_against_measurements": "This method missed its check: for six elements, differences between mean shifts were 0.32 V off, where 0.25 was allowed and predicting no change gives 0.44. That supports a large change's direction, and not its size. The other quantities are unchecked. No measured shift was compared for Ra. No measured shift was compared for Th.", "limits": "There is no silicon channel, gate metal or fixed charge, and the layer was put at the interface by hand. The potentials have no explicit long-range electrostatics. PET-MAD's energies favour large dipoles more than r²SCAN's do, so it probably exaggerates differences between layers. The slab's free faces can set its gap. The melt's height is fixed by an assumed volume for each oxide, which the added thickness mostly repeats.", "note": "This is one small glass. Its step scatters from glass to glass by 0.6 to 1.2 V, depending on the layer, so only the mean of many is a prediction. A state's shares are as the DFT code divides it among the atoms, and another division would give other shares.", "zero_of_the_shifts": "The blank only adds HfO₂ to HfO₂, which should shift nothing, yet its vacuum step lies 0.26 ± 0.05 V from that of the stack with no layer, for an unknown cause. So the zero of these shifts is unsure by about that much, and those from the blank were mostly more negative than the measured ones.", "threshold_shift_of_all_cells_V": {"mean": -0.759, "standard_error": 0.076, "cells": 128, "mean_from_the_stack_with_no_layer": -0.494}, "r2SCAN": {"vacuum_step_hafnia_less_silica_eV": -1.682, "slab_gap_eV": 2.913, "highest_filled_state_shares": {"Si": 0.0, "O": 0.92, "Hf": 0.08, "Ra": 0.0, "Th": 0.0}, "lowest_empty_state_shares": {"Si": 0.0, "O": 0.43, "Hf": 0.57, "Ra": 0.0, "Th": 0.0}, "threshold_shift_V": 0.522, "largest_force_left_eV_per_angstrom": 0.08, "dopants": {"Ra": {"effective_coordination_number": 6.19, "oxygen_bond_angstrom": 2.819, "share_of_its_oxygens_on_Si": 0.33, "share_of_its_oxygens_on_Hf": 0.71}, "Th": {"effective_coordination_number": 5.75, "oxygen_bond_angstrom": 2.319, "share_of_its_oxygens_on_Si": 0.61, "share_of_its_oxygens_on_Hf": 0.28}}, "Si_O_Si_bridges": 42, "oxygens_on_one_Si": 12, "O_O_bonds": 0}, "structure_from_the_learned_potentials": {"cell_angstrom": [10.5, 10.5, 30.0], "elements": "Si Si O O Si O Si O Si Si O O O O O O Si O O Si O O Si O O O O O Si O O O O Si O O Si Si O O Si O Si Si O O Si Si O O O O O O Si O O O O O O O Si O O Si O Si Si O O Si O O O O O O Hf O Hf O O O Hf O O O O O O O Hf O O Hf O O O Hf O Hf Hf Hf Hf O Hf O Hf Hf O Hf O O O O O Hf O O Hf Hf O O Hf Hf O O O O O O O O O Hf Hf O O O Hf O Hf Hf O O Ra O O Th Ra Ra O O O Th O Th O O Th O O Ra", "tags": "01010000111000011101111001001111111001100001110001010110001110011110111022211112211121111122122211112122122121122121211221212111121112221121111211111111111111111111", "positions_angstrom": [[4.026, 0.804, 6.102], [9.287, 3.939, 10.881], [7.85, 9.579, 5.256], [8.19, 6.815, 9.555], [6.425, 9.243, 6.013], [7.815, 1.216, 8.469], [9.622, 6.257, 5.931], [5.628, 2.714, 8.749], [5.655, 7.73, 11.643], [2.471, 1.222, 11.398], [1.616, 6.274, 12.729], [0.784, 2.546, 5.411], [5.471, 4.987, 5.462], [0.204, 5.222, 5.23], [9.85, 6.064, 7.549], [5.806, 7.562, 10.007], [6.949, 2.098, 9.545], [1.932, 9.448, 8.767], [6.724, 6.075, 7.523], [6.665, 6.444, 9.126], [10.346, 4.538, 9.765], [3.665, 4.177, 10.09], [2.325, 3.0, 15.009], [9.876, 7.841, 5.584], [8.093, 5.905, 5.421], [6.763, 6.833, 12.43], [2.8, 4.302, 5.35], [1.184, 4.244, 7.423], [5.445, 0.394, 11.843], [8.047, 3.151, 10.165], [1.556, 6.482, 8.645], [2.102, 1.423, 9.785], [1.483, 0.201, 12.21], [4.826, 4.112, 9.011], [5.994, 5.073, 9.656], [3.598, 0.368, 7.635], [8.024, 10.09, 8.379], [8.342, 6.52, 12.568], [6.374, 1.152, 10.748], [4.524, 2.376, 5.946], [1.084, 0.961, 5.714], [5.212, 10.276, 5.629], [9.383, 9.387, 5.825], [9.013, 8.048, 10.243], [2.488, 4.502, 14.46], [5.055, 3.902, 13.386], [1.238, 4.073, 5.811], [2.177, 0.593, 8.424], [4.113, 4.438, 7.602], [1.243, 2.2, 14.099], [6.049, 7.687, 5.615], [5.858, 9.321, 12.029], [2.629, 0.649, 5.233], [8.268, 9.438, 9.836], [10.193, 2.663, 13.552], [6.734, 9.429, 7.615], [9.28, 9.691, 7.43], [1.032, 0.646, 7.302], [10.058, 2.945, 11.943], [2.696, 2.665, 12.043], [2.643, 7.748, 10.481], [10.432, 10.447, 5.132], [4.257, 4.004, 6.045], [5.573, 1.193, 13.268], [8.717, 5.152, 11.785], [1.578, 7.981, 9.314], [0.049, 8.115, 9.864], [0.467, 5.274, 8.443], [5.25, 2.516, 14.181], [9.034, 7.817, 11.847], [3.883, 0.335, 11.4], [6.55, 6.152, 5.928], [5.372, 9.907, 24.056], [7.837, 8.488, 22.713], [2.822, 10.03, 24.169], [7.679, 1.742, 18.677], [3.05, 9.095, 14.443], [0.118, 1.275, 22.112], [3.199, 8.527, 16.332], [10.345, 10.058, 24.212], [9.673, 1.484, 23.859], [2.254, 6.618, 20.434], [0.048, 8.329, 22.114], [7.625, 8.217, 18.656], [9.44, 4.821, 23.726], [10.092, 6.9, 19.689], [8.748, 3.023, 20.711], [2.144, 8.409, 18.433], [5.367, 4.681, 19.123], [0.132, 4.92, 22.026], [2.933, 6.688, 24.097], [7.862, 4.636, 22.542], [3.72, 1.198, 20.392], [0.437, 3.147, 24.006], [8.306, 6.514, 24.187], [6.593, 10.092, 22.486], [7.79, 10.23, 20.746], [5.996, 3.549, 21.665], [4.938, 5.777, 21.93], [1.686, 3.126, 18.55], [5.401, 1.432, 22.25], [3.497, 8.474, 20.217], [4.077, 8.37, 23.607], [1.766, 3.143, 22.48], [9.063, 1.192, 19.955], [2.589, 8.397, 22.193], [1.478, 10.094, 22.563], [7.846, 4.757, 18.988], [4.128, 1.184, 23.86], [9.302, 5.028, 20.348], [4.667, 7.021, 19.418], [9.499, 8.163, 23.764], [0.246, 6.573, 24.068], [0.237, 4.5, 19.043], [2.667, 4.935, 22.252], [2.634, 3.191, 20.482], [5.654, 1.874, 24.868], [3.768, 5.18, 20.292], [5.08, 2.13, 19.348], [8.524, 3.093, 24.568], [6.802, 6.462, 22.669], [1.159, 6.437, 18.333], [7.912, 1.004, 23.138], [2.696, 4.968, 18.437], [4.196, 5.071, 23.761], [6.587, 6.453, 18.844], [10.3, 10.2, 16.822], [2.096, 10.153, 20.531], [2.352, 10.338, 16.608], [3.353, 3.148, 23.93], [10.056, 9.824, 19.555], [7.706, 6.633, 20.782], [9.435, 1.374, 14.156], [5.425, 6.9, 24.044], [2.606, 1.279, 22.338], [1.56, 6.598, 22.499], [6.632, 3.24, 19.897], [5.094, 8.641, 21.831], [5.885, 4.426, 24.548], [0.172, 1.749, 18.8], [8.784, 8.448, 20.225], [8.776, 6.477, 14.106], [1.168, 10.364, 18.357], [6.714, 2.941, 23.628], [3.765, 2.22, 14.978], [6.244, 2.679, 15.451], [7.856, 8.179, 15.909], [4.531, 10.038, 19.603], [10.294, 6.261, 16.889], [0.723, 10.46, 14.864], [8.581, 3.417, 16.558], [4.566, 5.071, 16.288], [4.31, 7.127, 12.321], [5.091, 8.559, 16.58], [0.436, 8.383, 14.24], [2.287, 8.458, 12.464], [2.334, 6.715, 16.37], [3.344, 4.814, 12.127], [1.757, 3.049, 16.527], [6.774, 6.134, 16.934], [0.564, 6.1, 14.751], [9.988, 4.025, 14.388], [2.686, 1.34, 18.624], [5.294, 0.667, 17.236]]}, "structure_after_r2SCAN": {"cell_angstrom": [10.5, 10.5, 30.0], "elements": "Si Si O O Si O Si O Si Si O O O O O O Si O O Si O O Si O O O O O Si O O O O Si O O Si Si O O Si O Si Si O O Si Si O O O O O O Si O O O O O O O Si O O Si O Si Si O O Si O O O O O O Hf O Hf O O O Hf O O O O O O O Hf O O Hf O O O Hf O Hf Hf Hf Hf O Hf O Hf Hf O Hf O O O O O Hf O O Hf Hf O O Hf Hf O O O O O O O O O Hf Hf O O O Hf O Hf Hf O O Ra O O Th Ra Ra O O O Th O Th O O Th O O Ra", "tags": "01010000111000011101111001001111111001100001110001010110001110011110111022211112211121111122122211112122122121122121211221212111121112221121111211111111111111111111", "positions_angstrom": [[4.026, 0.804, 6.102], [9.256, 3.966, 10.859], [7.85, 9.579, 5.256], [8.191, 6.826, 9.529], [6.425, 9.243, 6.013], [7.815, 1.216, 8.469], [9.622, 6.257, 5.931], [5.628, 2.714, 8.749], [5.608, 7.764, 11.604], [2.446, 1.276, 11.369], [1.584, 6.34, 12.651], [0.784, 2.546, 5.411], [5.471, 4.987, 5.462], [0.204, 5.222, 5.23], [9.85, 6.064, 7.549], [5.796, 7.587, 9.973], [6.949, 2.106, 9.535], [1.886, 9.466, 8.778], [6.724, 6.075, 7.523], [6.657, 6.452, 9.12], [10.342, 4.565, 9.769], [3.639, 4.135, 10.062], [2.267, 3.06, 14.925], [9.876, 7.841, 5.584], [8.093, 5.905, 5.421], [6.684, 6.829, 12.388], [2.8, 4.302, 5.35], [1.184, 4.244, 7.423], [5.418, 0.432, 11.822], [8.036, 3.18, 10.123], [1.546, 6.494, 8.593], [2.082, 1.46, 9.756], [1.442, 0.245, 12.143], [4.819, 4.106, 9.012], [5.967, 5.09, 9.661], [3.598, 0.368, 7.635], [8.024, 10.09, 8.379], [8.256, 6.522, 12.551], [6.375, 1.172, 10.744], [4.524, 2.376, 5.946], [1.084, 0.961, 5.714], [5.212, 10.276, 5.629], [9.383, 9.387, 5.825], [9.02, 8.042, 10.243], [2.42, 4.553, 14.348], [5.013, 3.94, 13.311], [1.238, 4.073, 5.811], [2.177, 0.593, 8.424], [4.113, 4.438, 7.602], [1.166, 2.231, 14.069], [6.049, 7.687, 5.615], [5.818, 9.354, 11.985], [2.629, 0.649, 5.233], [8.308, 9.443, 9.828], [10.125, 2.709, 13.526], [6.734, 9.429, 7.615], [9.28, 9.691, 7.43], [1.032, 0.646, 7.302], [10.03, 2.974, 11.912], [2.649, 2.701, 12.042], [2.725, 7.735, 10.377], [10.432, 10.447, 5.132], [4.257, 4.004, 6.045], [5.53, 1.232, 13.245], [8.661, 5.167, 11.758], [1.59, 7.973, 9.285], [0.095, 8.077, 9.962], [0.467, 5.274, 8.443], [5.185, 2.57, 14.14], [8.96, 7.816, 11.84], [3.858, 0.385, 11.36], [6.55, 6.152, 5.928], [5.269, 10.067, 23.963], [7.735, 8.647, 22.62], [2.719, 10.19, 24.076], [7.549, 1.94, 18.561], [2.884, 9.094, 14.367], [0.029, 1.449, 22.036], [3.084, 8.647, 16.277], [10.242, 10.218, 24.119], [9.571, 1.644, 23.766], [2.114, 6.77, 20.354], [-0.057, 8.473, 22.03], [7.52, 8.359, 18.569], [9.338, 4.981, 23.633], [9.964, 7.045, 19.599], [8.63, 3.145, 20.652], [2.016, 8.544, 18.348], [5.241, 4.827, 19.062], [0.018, 5.088, 21.941], [2.83, 6.848, 24.004], [7.759, 4.796, 22.449], [3.57, 1.344, 20.264], [0.334, 3.307, 23.912], [8.204, 6.673, 24.094], [6.49, 10.252, 22.393], [7.659, 10.407, 20.642], [5.851, 3.734, 21.615], [4.813, 5.958, 21.841], [1.549, 3.257, 18.44], [5.298, 1.591, 22.157], [3.355, 8.621, 20.108], [3.974, 8.53, 23.514], [1.664, 3.303, 22.387], [8.934, 1.362, 19.794], [2.486, 8.557, 22.1], [1.375, 10.253, 22.47], [7.702, 4.921, 18.968], [4.026, 1.344, 23.767], [9.194, 5.186, 20.257], [4.515, 7.161, 19.317], [9.396, 8.322, 23.671], [0.144, 6.733, 23.975], [0.101, 4.636, 18.951], [2.564, 5.095, 22.159], [2.481, 3.341, 20.388], [5.551, 2.034, 24.774], [3.634, 5.339, 20.185], [4.961, 2.276, 19.284], [8.421, 3.253, 24.475], [6.7, 6.622, 22.576], [1.023, 6.561, 18.216], [7.809, 1.163, 23.045], [2.563, 5.103, 18.355], [4.093, 5.231, 23.668], [6.455, 6.611, 18.747], [10.169, 10.142, 16.734], [1.956, 10.295, 20.452], [2.214, 10.468, 16.498], [3.25, 3.308, 23.837], [9.934, 9.983, 19.476], [7.584, 6.814, 20.711], [9.36, 1.405, 14.07], [5.322, 7.06, 23.95], [2.504, 1.439, 22.245], [1.457, 6.757, 22.405], [6.498, 3.386, 19.844], [4.997, 8.805, 21.752], [5.782, 4.586, 24.454], [0.018, 1.879, 18.605], [8.656, 8.61, 20.132], [8.671, 6.474, 14.092], [1.022, 10.486, 18.226], [6.611, 3.1, 23.535], [3.696, 2.275, 14.907], [6.153, 2.749, 15.413], [7.853, 8.331, 15.863], [4.387, 10.175, 19.513], [10.154, 6.36, 16.79], [0.601, 10.471, 14.752], [8.362, 3.867, 16.484], [4.417, 5.181, 16.212], [4.256, 7.191, 12.288], [4.96, 8.627, 16.525], [0.293, 8.415, 14.095], [2.23, 8.502, 12.332], [2.191, 6.836, 16.295], [3.323, 4.867, 12.08], [1.725, 3.204, 16.446], [6.675, 6.227, 16.88], [0.488, 6.173, 14.649], [9.938, 4.073, 14.345], [2.539, 1.481, 18.531], [5.373, 0.756, 17.189]]}, "run_times": ["melt and quench of 2 cells with the learned potential PET-MAD, 64 runs (164 atoms): 2,146 to 8,077 s each on 4 vCPUs (AMD EPYC, Intel Xeon).", "r²SCAN relaxation, 128 runs (164 atoms): 296 to 2,464 s each on 16 vCPUs (AMD EPYC, Intel Xeon).", "HSE06 single point, 4 runs (164 atoms): 992 to 1,272 s each on 16 vCPUs (Intel Xeon)."]}